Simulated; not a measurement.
{"formula": "Ba2Au4SnSb3", "space_group": "P-4m2", "property": "electric field gradients and quadrupole couplings", "method": {"name": "r²SCAN+rVV10", "program": "dft", "known_error": "These runs use's own PAW data, which differ from the ground state's."}, "notes": ["The gradients are for atoms at rest. Vzz is the tensor's principal value of largest size. A coupling is the size of eQVzz/h, for the isotope's tabulated quadrupole moment Q (Stone, IAEA, INDC(NDS)-0833, 2021). A site's number counts its element's sites in the structure's order.", "Spin–orbit coupling is left out, which can move the gradients at and beside Au, Sn and Sb. In our tests it moved some heavy elements' by next to nothing, and Bi's in Bi₂Se₃ by over half."], "caution": "Some of these results are doubtful; see the notes after them.", "values": {"sites": {"Ba": {"Vzz_1e21_V_per_m2": 1.74, "asymmetry": 0.75, "isotope": "137Ba", "quadrupole_coupling_size_MHz": 9.92, "highest_NQR_line_MHz": 5.4}, "Au1": {"Vzz_1e21_V_per_m2": -6.4, "asymmetry": 0.0, "Vzz_axis": "along c", "isotope": "197Au", "quadrupole_coupling_size_MHz": 84.6, "highest_NQR_line_MHz": 42.3}, "Au2": {"Vzz_1e21_V_per_m2": -5.38, "asymmetry": 0.0, "Vzz_axis": "along c", "isotope": "197Au", "quadrupole_coupling_size_MHz": 71.2, "highest_NQR_line_MHz": 35.6}, "Au3": {"Vzz_1e21_V_per_m2": -6.29, "asymmetry": 0.09, "Vzz_axis": "along c (towards a neighbouring Sb)", "isotope": "197Au", "quadrupole_coupling_size_MHz": 83.1, "highest_NQR_line_MHz": 41.6}, "Sn": {"Vzz_1e21_V_per_m2": -18.9, "asymmetry": 0.0}, "Sb1": {"Vzz_1e21_V_per_m2": -21.1, "asymmetry": 0.0, "isotope": "121Sb", "quadrupole_coupling_size_MHz": 278, "highest_NQR_line_MHz": 83.3}, "Sb2": {"Vzz_1e21_V_per_m2": 3.53, "asymmetry": 0.57, "isotope": "121Sb", "quadrupole_coupling_size_MHz": 46.3, "highest_NQR_line_MHz": 13.2}}}, "structure": {"cell": {"a": 4.869, "c": 11.051}, "sites": [["Ba", "2g", 0, 0.5, 0.2389], ["Au", "1a", 0, 0, 0], ["Au", "1b", 0.5, 0.5, 0], ["Au", "2g", 0, 0.5, 0.6282], ["Sn", "1c", 0.5, 0.5, 0.5], ["Sb", "1d", 0, 0, 0.5], ["Sb", "2g", 0, 0.5, 0.8733]], "relaxed_in": "r²SCAN+rVV10", "starting_structure": "a calculated one from the Alexandria database"}, "ground_state": {"method": "r²SCAN+rVV10", "program": "dft", "energy_above_hull_meV_per_atom": 7, "magnetic_order": "none"}, "notes_on_the_results": {"notes": ["At Au2, a coarser mesh of k-points changes the gradient by 6%.", "By Löwdin's projections in the DFT code, Au1's d orbitals hold 9.70 electrons, and dxy + dx²−y² − (dxz + dyz)/2 − dz² is +0.01, with z along the axis of Vzz; Au2's d orbitals hold 9.69 electrons, and dxy + dx²−y² − (dxz + dyz)/2 − dz² is +0.01, with z along the axis of Vzz; Au3's d orbitals hold 9.63 electrons, and dxy + dx²−y² − (dxz + dyz)/2 − dz² is −0.01, with z along the axis of Vzz. These counts move charge from anions to cations, so they compare only between sites with like neighbours, and to about 0.03 electron. A positive imbalance makes Vzz more positive, but uneven p orbitals, which aren't counted, often outweigh it.", "The gradient at Au1, Au2 and Au3 is less sure than the known error says. Those of linear gold(I) were 11 to 38% too small, and those of square-planar gold(III) up to 1.9 mm/s off, most of all where the measured one is near zero.", "At Ba, Sn, Sb1 and Sb2, a coarser mesh of k-points may change the gradient by up to a quarter, or by 0.04 × 10²¹ V/m² where it is small."]}, "run_times": {"this_property": ["r²SCAN+rVV10 single point with electric field gradients (10 atoms, 1,440 k-points): 3.0 min on 4 vCPUs (Intel Xeon).", "r²SCAN+rVV10 single point with electric field gradients on a coarser k-mesh as a check (10 atoms, 726 k-points): 54 s on 4 vCPUs (Intel Xeon).", "r²SCAN+rVV10 single point (10 atoms, 384 k-points): 46 s on 4 vCPUs (AMD EPYC).", "Together these used 19 vCPU-minutes."]}}